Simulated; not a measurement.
{"material": "AgMg(110) on Ti-ended Ti₂AlC(0001) (211 MAX structure)", "family": "metal films on conducting carbides and nitrides", "design": {"metal": "AgMg(110)", "substrate": "Ti2AlC(0001):Ti"}, "interface": "AgMg(110) on Ti-ended Ti₂AlC(0001) (211 MAX structure)", "metal_structure": "caesium chloride", "model": "A clean film on a clean face, at 0 K. It is strained to a common cell with at least six of its atoms to a layer, and never to a smaller one or a multiple of that, even where the two lattices match, so it usually meets the face at many different sites. The work of adhesion is the work to part them, or twice the metal's surface energy if that is less. The contact angle follows from it by the Young–Dupré equation.", "method": "r²SCAN+rVV10 with PAW at 450 eV, in the DFT code. The learned potential PET-MAD searched for the face's reconstruction and the film's placing, and DFT relaxed the lowest that it found, with the ceramic's lower half held and the film's outer layers rigid. There is no dipole correction. Each material's crystal and surface energy, and an insulator's band edges, were calculated once beforehand, and aren't among this design's timed runs.", "check_against_measurements": {"summary": "The work of adhesion was compared with published wetting, mostly read at second hand (Samsonov 1980, Xiao 1996, Nicholas 1998, Frage 2002, and others). Nearly all is of liquid drops, whose works were divided by 0.78, the median ratio of the liquids' measured tensions to the calculated surface energies. Only six pairs on these crystals were scored, too few for a verdict. Changes between Ag, Cu, Co and Ni on TiN were 0.89 J/m² off, against 1.68 for predicting none. The one change of substrate was 2.7 J/m² off, against a single doubtful angle for Co on ZrN, so the least change is supported only for a change of metal. On TiN and TiC, Ag, Cu, Co and Sn came out 0.5 to 1.2 J/m² too high. Pairs that reacted in the laboratory or were disputed were left out, though some are allowed here, such as Co on TiC. The angle was not scored, and the height is unchecked. Those six are all on the rock salt structure. Two that were found later, Cu on Mo₂C and Ag on Ti₂SnC, were missed by 0.1 and 0.2 J/m². The second was calculated to wet fully, so its value is just twice silver's surface energy. The other structures are unchecked, as are films of Sb, Bi and compounds.", "properties": {"work of adhesion": {"bar": "missed, with an error in a change of 1.30 J/m² where at most 0.45 was allowed, on 4 independent changes where 8 were needed", "least_change_taken_as_resolved": "1.5 J/m²"}}}, "warnings": ["This face's ending names its highest atoms, or an ionic crystal's highest cation, which needn't make up its whole outer plane.", "The film is perfectly ordered, and none of its elements is let gather at a face. Its contact angle is only formal."], "work_of_adhesion_J_per_m2": 2.18, "work_to_part_J_per_m2": 3.05, "work_to_part_before_sides_relax_J_per_m2": 3.22, "work_to_part_by_PET_MAD_J_per_m2": 2.82, "given_back_as_sides_relax_J_per_m2": {"film": 0.16, "ceramic": 0.01}, "contact_angle_degrees": 0, "metal_surface_energy_J_per_m2": 1.09, "ceramic_surface_energy_mean_of_both_faces_J_per_m2": 2.33, "first_layer_above_highest_ceramic_atom_angstrom": 2.5, "first_layer_to_nearest_ceramic_atom": {"Ag–Al": {"least_angstrom": 7.09, "mean_angstrom": 7.11, "film_atoms": 6, "film_atoms_near_the_least": 6, "near_means_within_angstrom": 0.35}, "Ag–Ti": {"least_angstrom": 2.68, "mean_angstrom": 2.77, "film_atoms": 6, "film_atoms_near_the_least": 6, "near_means_within_angstrom": 0.35}, "Ag–C": {"least_angstrom": 3.59, "mean_angstrom": 3.74, "film_atoms": 6, "film_atoms_near_the_least": 6, "near_means_within_angstrom": 0.35}, "Mg–Al": {"least_angstrom": 7.26, "mean_angstrom": 7.29, "film_atoms": 6, "film_atoms_near_the_least": 6, "near_means_within_angstrom": 0.35}, "Mg–Ti": {"least_angstrom": 2.87, "mean_angstrom": 2.95, "film_atoms": 6, "film_atoms_near_the_least": 6, "near_means_within_angstrom": 0.35}, "Mg–C": {"least_angstrom": 3.74, "mean_angstrom": 3.89, "film_atoms": 6, "film_atoms_near_the_least": 6, "near_means_within_angstrom": 0.35}}, "in_the_top_angstrom_of_a_cell_of_the_bare_face": "1 Ti", "area_angstrom2": 88.6, "film_principal_strains": [0.0149, -0.0483], "angle_as_laid_between_film_shortest_in_plane_bond_and_face_shortest_repeat_degrees": 13.9, "k_mesh": [3, 3, 1], "crystals": ["Ti₂AlC is indexed in P63/mmc, with a = 3.049 Å, c = 13.687 Å, as DFT relaxed it. It started from the Materials Project's entry mp-12990, which PET-MAD relaxed first.", "AgMg is indexed in Pm-3m, with a = 3.288 Å, as DFT relaxed it. It started from the Crystallography Open Database's entry 1509456, which PET-MAD relaxed first."], "structure_relaxed_by_PET_MAD": {"cell_angstrom": [[-1.525, -7.923, 0.0], [10.673, -2.641, 0.0], [0.0, 0.0, 32.033]], "elements": ["Al", "Al", "Al", "Al", "Al", "Al", "Al", "Al", "Al", "Al", "Al", "Ti", "Ti", "Ti", "Ti", "Ti", "Ti", "Ti", "Ti", "Ti", "Ti", "Ti", "C", "C", "C", "C", "C", "C", "C", "C", "C", "C", "C", "Ti", "Ti", "Ti", "Ti", "Ti", "Ti", "Ti", "Ti", "Ti", "Ti", "Ti", "Al", "Al", "Al", "Al", "Al", "Al", "Al", "Al", "Al", "Al", "Al", "Ti", "Ti", "Ti", "Ti", "Ti", "Ti", "Ti", "Ti", "Ti", "Ti", "Ti", "C", "C", "C", "C", "C", "C", "C", "C", "C", "C", "C", "Ti", "Ti", "Ti", "Ti", "Ti", "Ti", "Ti", "Ti", "Ti", "Ti", "Ti", "Mg", "Mg", "Mg", "Mg", "Mg", "Mg", "Ag", "Ag", "Ag", "Ag", "Ag", "Ag", "Mg", "Mg", "Mg", "Mg", "Mg", "Mg", "Ag", "Ag", "Ag", "Ag", "Ag", "Ag", "Mg", "Mg", "Mg", "Mg", "Mg", "Mg", "Ag", "Ag", "Ag", "Ag", "Ag", "Ag", "Mg", "Mg", "Mg", "Mg", "Mg", "Mg", "Ag", "Ag", "Ag", "Ag", "Ag", "Ag"], "positions_angstrom": [[4.574, -6.162, 5.5], [1.524, -6.162, 5.5], [9.148, -8.803, 5.5], [6.098, -3.521, 5.5], [3.049, -3.521, 5.5], [-0.0, -3.521, 5.5], [7.623, -6.162, 5.5], [3.049, -8.803, 5.5], [1.524, -0.88, 5.5], [9.148, -3.521, 5.5], [6.098, -8.803, 5.5], [6.098, -7.042, 7.73], [3.049, -7.042, 7.73], [-0.001, -7.042, 7.73], [7.623, -4.402, 7.73], [4.574, -4.402, 7.73], [1.524, -4.402, 7.73], [9.148, -7.042, 7.73], [6.098, -1.761, 7.73], [3.049, -1.761, 7.73], [-0.001, -1.761, 7.73], [7.623, -9.683, 7.73], [7.623, -7.923, 8.892], [4.574, -7.923, 8.892], [1.524, -7.923, 8.892], [9.148, -5.282, 8.892], [6.098, -5.282, 8.892], [3.049, -5.282, 8.892], [-0.0, -5.282, 8.892], [7.623, -2.641, 8.892], [4.574, -2.641, 8.892], [1.524, -2.641, 8.892], [10.673, -2.641, 8.892], [4.574, -6.162, 10.03], [1.525, -6.162, 10.03], [9.148, -8.803, 10.03], [6.099, -3.521, 10.03], [3.049, -3.521, 10.03], [0.0, -3.521, 10.03], [7.624, -6.162, 10.03], [3.049, -8.803, 10.03], [1.525, -0.88, 10.03], [9.148, -3.521, 10.03], [6.099, -8.803, 10.03], [6.103, -7.036, 12.308], [3.051, -7.045, 12.307], [-0.001, -7.042, 12.304], [7.622, -4.399, 12.308], [4.572, -4.405, 12.309], [1.518, -4.402, 12.309], [9.148, -7.032, 12.308], [6.1, -1.764, 12.307], [3.047, -1.767, 12.308], [-0.002, -1.76, 12.307], [7.624, -9.679, 12.304], [4.58, -6.174, 14.583], [1.524, -6.174, 14.582], [9.153, -8.794, 14.578], [6.097, -3.531, 14.585], [3.038, -3.541, 14.585], [-0.002, -3.516, 14.591], [7.631, -6.149, 14.592], [3.053, -8.822, 14.576], [1.527, -0.889, 14.579], [9.149, -3.514, 14.583], [6.109, -8.802, 14.578], [7.643, -7.909, 15.724], [4.591, -7.937, 15.734], [1.527, -7.945, 15.728], [9.147, -5.258, 15.751], [6.1, -5.285, 15.751], [3.034, -5.314, 15.735], [0.0, -5.285, 15.727], [7.627, -2.63, 15.726], [4.569, -2.666, 15.737], [1.523, -2.651, 15.741], [9.15, -10.554, 15.721], [6.132, -7.051, 16.868], [3.058, -7.101, 16.846], [0.003, -7.052, 16.856], [7.608, -4.358, 16.878], [4.529, -4.442, 16.849], [1.504, -4.42, 16.893], [9.171, -7.013, 16.878], [6.091, -1.774, 16.857], [3.052, -1.787, 16.863], [0.012, -1.733, 16.863], [7.63, -9.653, 16.865], [-1.462, -11.009, 19.466], [3.934, -12.01, 19.53], [0.529, -8.549, 19.462], [6.337, -15.701, 19.481], [5.909, -9.896, 19.485], [0.988, -13.985, 19.48], [1.312, -11.268, 19.262], [6.564, -13.013, 19.431], [3.202, -8.999, 19.308], [-1.724, -13.702, 19.313], [8.539, -10.759, 19.322], [3.584, -14.748, 19.364], [-0.218, -12.527, 21.856], [5.117, -13.88, 21.816], [2.103, -10.31, 21.798], [-0.982, -6.85, 21.803], [7.422, -11.706, 21.809], [4.372, -8.116, 21.799], [-0.586, -9.678, 21.826], [4.77, -10.964, 21.921], [1.709, -7.467, 21.825], [7.777, -14.577, 21.764], [7.028, -8.859, 21.904], [2.459, -13.16, 21.769], [-1.72, -10.794, 24.208], [3.616, -12.114, 24.208], [0.567, -8.593, 24.208], [6.666, -15.635, 24.208], [5.903, -9.913, 24.208], [1.329, -14.315, 24.208], [0.948, -11.454, 24.208], [6.284, -12.774, 24.208], [3.235, -9.253, 24.208], [-1.339, -13.655, 24.208], [8.572, -10.574, 24.208], [3.997, -14.975, 24.208], [-0.196, -12.554, 26.533], [5.141, -13.875, 26.533], [2.092, -10.354, 26.533], [-0.958, -6.832, 26.533], [7.428, -11.674, 26.533], [4.379, -8.153, 26.533], [-0.577, -9.693, 26.533], [4.76, -11.014, 26.533], [1.71, -7.492, 26.533], [7.809, -14.535, 26.533], [7.047, -8.813, 26.533], [2.473, -13.214, 26.533]]}, "structure_relaxed_by_DFT": {"cell_angstrom": [[-1.525, -7.923, 0.0], [10.673, -2.641, 0.0], [0.0, 0.0, 32.033]], "elements": ["Al", "Al", "Al", "Al", "Al", "Al", "Al", "Al", "Al", "Al", "Al", "Ti", "Ti", "Ti", "Ti", "Ti", "Ti", "Ti", "Ti", "Ti", "Ti", "Ti", "C", "C", "C", "C", "C", "C", "C", "C", "C", "C", "C", "Ti", "Ti", "Ti", "Ti", "Ti", "Ti", "Ti", "Ti", "Ti", "Ti", "Ti", "Al", "Al", "Al", "Al", "Al", "Al", "Al", "Al", "Al", "Al", "Al", "Ti", "Ti", "Ti", "Ti", "Ti", "Ti", "Ti", "Ti", "Ti", "Ti", "Ti", "C", "C", "C", "C", "C", "C", "C", "C", "C", "C", "C", "Ti", "Ti", "Ti", "Ti", "Ti", "Ti", "Ti", "Ti", "Ti", "Ti", "Ti", "Mg", "Mg", "Mg", "Mg", "Mg", "Mg", "Ag", "Ag", "Ag", "Ag", "Ag", "Ag", "Mg", "Mg", "Mg", "Mg", "Mg", "Mg", "Ag", "Ag", "Ag", "Ag", "Ag", "Ag", "Mg", "Mg", "Mg", "Mg", "Mg", "Mg", "Ag", "Ag", "Ag", "Ag", "Ag", "Ag", "Mg", "Mg", "Mg", "Mg", "Mg", "Mg", "Ag", "Ag", "Ag", "Ag", "Ag", "Ag"], "positions_angstrom": [[4.574, -6.162, 5.5], [1.524, -6.162, 5.5], [9.148, -8.803, 5.5], [6.098, -3.521, 5.5], [3.049, -3.521, 5.5], [-0.0, -3.521, 5.5], [7.623, -6.162, 5.5], [3.049, -8.803, 5.5], [1.524, -0.88, 5.5], [9.148, -3.521, 5.5], [6.098, -8.803, 5.5], [6.098, -7.042, 7.73], [3.049, -7.042, 7.73], [-0.001, -7.042, 7.73], [7.623, -4.402, 7.73], [4.574, -4.402, 7.73], [1.524, -4.402, 7.73], [9.148, -7.042, 7.73], [6.098, -1.761, 7.73], [3.049, -1.761, 7.73], [-0.001, -1.761, 7.73], [7.623, -9.683, 7.73], [7.623, -7.923, 8.892], [4.574, -7.923, 8.892], [1.524, -7.923, 8.892], [9.148, -5.282, 8.892], [6.098, -5.282, 8.892], [3.049, -5.282, 8.892], [-0.0, -5.282, 8.892], [7.623, -2.641, 8.892], [4.574, -2.641, 8.892], [1.524, -2.641, 8.892], [10.673, -2.641, 8.892], [4.574, -6.162, 10.03], [1.525, -6.162, 10.03], [9.148, -8.803, 10.03], [6.099, -3.521, 10.03], [3.049, -3.521, 10.03], [0.0, -3.521, 10.03], [7.624, -6.162, 10.03], [3.049, -8.803, 10.03], [1.525, -0.88, 10.03], [9.148, -3.521, 10.03], [6.099, -8.803, 10.03], [6.101, -7.036, 12.315], [3.052, -7.045, 12.312], [-0.001, -7.044, 12.308], [7.621, -4.401, 12.312], [4.571, -4.406, 12.314], [1.515, -4.403, 12.312], [9.146, -7.033, 12.311], [6.101, -1.763, 12.311], [3.048, -1.768, 12.31], [-0.002, -1.762, 12.309], [7.624, -9.68, 12.308], [4.574, -6.166, 14.589], [1.521, -6.164, 14.581], [9.148, -8.784, 14.576], [6.091, -3.524, 14.584], [3.033, -3.533, 14.583], [-0.005, -3.509, 14.586], [7.625, -6.142, 14.594], [3.048, -8.813, 14.572], [1.525, -0.882, 14.572], [9.143, -3.507, 14.581], [6.104, -8.793, 14.579], [7.641, -7.9, 15.741], [4.584, -7.927, 15.74], [1.519, -7.931, 15.728], [9.145, -5.25, 15.754], [6.093, -5.276, 15.765], [3.029, -5.302, 15.752], [-0.004, -5.278, 15.73], [7.621, -2.624, 15.736], [4.562, -2.656, 15.738], [1.516, -2.644, 15.738], [9.144, -10.548, 15.722], [6.123, -7.044, 16.867], [3.051, -7.098, 16.849], [-0.005, -7.044, 16.849], [7.606, -4.355, 16.872], [4.519, -4.425, 16.859], [1.496, -4.407, 16.894], [9.178, -7.001, 16.875], [6.076, -1.766, 16.851], [3.046, -1.775, 16.853], [0.015, -1.726, 16.86], [7.626, -9.655, 16.854], [-1.486, -10.99, 19.458], [3.884, -12.047, 19.571], [0.535, -8.531, 19.457], [6.394, -15.75, 19.467], [5.911, -9.939, 19.495], [1.062, -13.975, 19.492], [1.279, -11.238, 19.22], [6.544, -13.037, 19.401], [3.212, -9.028, 19.249], [-1.641, -13.685, 19.282], [8.545, -10.751, 19.28], [3.627, -14.832, 19.372], [-0.212, -12.525, 21.821], [5.126, -13.896, 21.789], [2.105, -10.321, 21.766], [-0.982, -6.847, 21.762], [7.429, -11.711, 21.768], [4.362, -8.14, 21.784], [-0.573, -9.677, 21.809], [4.777, -10.977, 21.913], [1.707, -7.465, 21.805], [7.787, -14.576, 21.769], [7.026, -8.858, 21.882], [2.468, -13.183, 21.806], [-1.725, -10.79, 24.178], [3.611, -12.11, 24.178], [0.562, -8.589, 24.178], [6.661, -15.631, 24.178], [5.898, -9.909, 24.178], [1.324, -14.311, 24.178], [0.943, -11.45, 24.178], [6.28, -12.77, 24.178], [3.23, -9.249, 24.178], [-1.344, -13.65, 24.178], [8.567, -10.569, 24.178], [3.993, -14.971, 24.178], [-0.2, -12.55, 26.502], [5.136, -13.87, 26.502], [2.087, -10.349, 26.502], [-0.963, -6.828, 26.502], [7.423, -11.67, 26.502], [4.374, -8.149, 26.502], [-0.582, -9.689, 26.502], [4.755, -11.01, 26.502], [1.706, -7.488, 26.502], [7.804, -14.531, 26.502], [7.042, -8.809, 26.502], [2.468, -13.21, 26.502]]}, "work_of_adhesion_is_capped": "The calculated work to part is larger than the metal's own work of cohesion, so the work of adhesion is the latter. The work to part is the interface's, and a margin of under about 0.1 J/m² doesn't settle which would break first.", "run_times": ["search of a film's placings with PET-MAD (136 atoms): 73 s on 16 vCPUs (AMD EPYC).", "r²SCAN+rVV10 relaxation of a slab, 5 runs (48 to 136 atoms): 32 to 293 s each on 16 vCPUs (AMD EPYC, Intel Xeon)."]}